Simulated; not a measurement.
{"property": "XPS core-level shifts at a defect", "host": "germanium", "formula": "Ge", "space_group": "Fd-3m", "defect": "Sn on a site of Ge next to a vacancy of Ge", "symbol": "Sn_Ge–v_Ge(-2)", "charge": -2, "series": ["Core-level shifts of Sn in germanium", "Core-level shifts of the host's atoms around a guest on a site of Ge next to a vacancy of Ge in germanium"], "method": "Every value is calculated by DFT, and not measured, in the plane-wave PAW program VASP 6.6.1. The cell has 216 sites, on the measured lattice (at 298 K, doi:10.1107/S0021889875010965), with one mean-value k-point, a cutoff of 410 eV, a finer grid for the density than usual and the PAW files Ge_GW and Sn_d. The Ge that gets a hole has Ge_d_GW instead, whose d shell is in the valence, both with the hole and without, but not in the relaxation or the table of atoms. The start is the lowest state of this charge in an earlier search of many sites, shapes and spins, in r²SCAN and HSE06. Its relaxation is in the meta-GGA r²SCAN, as a closed shell. That state's bonds, charges and core levels are used to choose at most three atoms, within 5.5 Å of the defect. On that structure, r²SCAN, the screened hybrid HSE06 and the GGA PBEsol give each one's binding energy as the difference of two total energies (ΔSCF), without and with a whole core hole. Its electron leaves the cell, the valence electrons relax, and the atoms and the other core electrons are held. The hole has no spin, and there is no spin–orbit coupling. Such an energy holds a constant of the PAW file, so only its shift is given, from a reference in the same supercell. Our own code aligns each cell with the perfect one by its far atoms' core levels, and takes out the potential of a charged defect's images, as Kumagai and Oba's point charges (Phys. Rev. B 89, 195205) in the crystal's calculated static permittivity. Bader charges are from critic2, with the smooth valence density summed in the whole density's basins, so they can differ from all-electron ones. The warm-ups start from neutral atoms' density, which in a charged cell draws a harmless warning from VASP's mixer (BRMIX).", "definitions": "A positive shift is to a higher binding energy. It's that between two peaks of one sample, with one Fermi level, in the limit of few defects. A defect that moves the Fermi level also moves all the peaks together, which isn't counted. A charged defect's own potential is counted, with no screening by free carriers or by a nearby defect of the other sign. The initial-state part is from the Kohn–Sham core level in the ground state, and the screening part is the rest, which is negative where the electrons screen the hole better than at the reference. The final state is the one that an SCF with a closed shell reached, and there are no satellites, widths or intensities. Few atoms lie beside a dilute defect, so a shift doesn't show that its peak could be seen. A small v is a vacancy.", "lab_check": "This method missed its lab check, whose mark was a mean miss of 25%. On 36 shifts of a host's atom with one or two known bonds changed, r²SCAN's mean miss was 0.63 eV, or 56% of the measured shifts' mean size (59% in HSE06 and 52% in PBEsol). Of the 34 that were measured at 0.3 eV or more, it gave 33 the right sign and 1 almost no shift, but it gave the smaller shift of Si–H in silicon the wrong sign. All are lines of O, C, Si, Ge or As, so no metal's line was checked, and none was measured at a lone defect in a bulk crystal. They are of the same bond at a surface, at an interface or in a film, where its strain, screening and charge differ. Our shift was too large in 13 of the 14 where our defect was charged (mostly O–H), and too small in 15 of the 22 where it was neutral. On 6 shifts between two forms of a guest, mostly in heavily doped or implanted samples, r²SCAN's mean miss was 2.55 eV (89%), with every sign right. Most of that miss is from two shifts in SiO₂ between forms of opposite charge, which it made about 2.5 times too large.", "known_error": "In our tests in r²SCAN, a cell about twice as large moved 35 shifts at 16 charged defects by a mean 0.02 eV (1.5% of their mean size) and at most 0.08, and 12 shifts at 6 neutral ones by a mean 0.04 eV (6%) and at most 0.15, at a deep defect in silicon. A cutoff of 600 eV with harder PAW files for the light elements moved 20 shifts by a mean 0.01 eV (0.7%). Like atoms' core levels in the perfect cells differ by up to 0.04 eV, and mostly by under 0.01, so a shift of under 0.1 eV means little. Searching 61 defects again, with three times the random moves, found a lower state at 7 of their 183 stable charges (4%).", "notes": ["With one k-point, atoms that should be alike beside a deep defect in silicon can differ in their places and shifts, and the most shifted of them is the one given. This host's narrow gap probably gives it the same error."], "lines": [{"line": "Sn 3d", "atom": "Sn1", "which": "the defect's own Sn", "neighbours_in_r²SCAN": "6 Ge at 2.84 to 2.85 Å", "Bader_charge_in_r²SCAN_e": 0.57, "against": "the line of Sn_Ge(0) in the same crystal", "note": "With the hole the far atoms feel only part of the charge that they do of a hole in the perfect crystal (65% in r²SCAN). So some charge may have fallen towards that hole, or another final state may lie close by, and this shift is less sure.", "shift_eV": {"r²SCAN": -0.35, "HSE06": -0.23}, "no_value": {"PBEsol": "In the ground state, electrons spilt into the conduction band."}, "agreement_between_methods": "The two methods agree on the sign. They span 0.12 eV, or 41% of their mean size.", "parts_in_r²SCAN_eV": {"initial_state": -0.23, "screening": -0.12}, "alignment_and_images_included_in_r²SCAN_eV": -0.34, "reference_sites_in_r²SCAN": [{"neighbours": "4 Ge at 2.58 Å", "Bader_charge_e": 0.32}]}, {"line": "Ge 2p", "atom": "Ge2", "which": "the Ge whose bonds the defect changes most, or one of several such, which is on or near a site of its own, 2.3 Å from the nearest part of the defect", "neighbours_in_r²SCAN": "3 Ge at 2.46 to 2.50 Å and 1 Sn at 2.85 Å", "Bader_charge_in_r²SCAN_e": -0.08, "against": "the line of Ge in the perfect crystal", "shift_eV": {"r²SCAN": -0.84, "HSE06": -0.83}, "no_value": {"PBEsol": "In the ground state, electrons spilt into the conduction band."}, "agreement_between_methods": "The two methods agree on the sign. They span 0.01 eV, or 1% of their mean size.", "parts_in_r²SCAN_eV": {"initial_state": -0.73, "screening": -0.11}, "alignment_and_images_included_in_r²SCAN_eV": -0.3, "reference_sites_in_r²SCAN": [{"neighbours": "4 Ge at 2.45 Å", "Bader_charge_e": 0.0}]}], "structure_in_r²SCAN": {"shape": "One Sn lies between the sites, with 6 Ge at 2.84 to 2.85 Å. A 4-fold site of Ge is empty, 1.22 Å from the Sn. A 4-fold site of Ge is empty, 1.23 Å from the Sn. The two empty sites are 2.45 Å apart.", "largest_force_eV_per_Å": 0.02, "triplet_above_the_closed_shell_at_this_structure_and_k_point_eV": 0.49, "nearest_and_most_shifted_atoms": {"columns": "atom, x, y and z (Å from the defect's middle), Bader charge (e), and initial-state shift (eV; Ge 2p and Sn 3d) from its own site in the perfect crystal, or for one of the defect's own atoms from its reference. The initial-state shifts of Ge are rough here, with the d shell frozen, which has moved them by up to 0.6 eV, or more than their size", "rows": ["Sn1 -0.002 -0.001 -0.004 +0.57 -0.23", "Ge2 1.950 1.949 -0.703 -0.08 -0.66", "Ge3 -1.947 -1.948 0.708 -0.08 -0.65", "Ge4 1.946 -0.739 1.936 -0.08 -0.59", "Ge5 -0.740 1.946 1.936 -0.08 -0.59", "Ge6 0.745 -1.947 -1.935 -0.08 -0.58", "Ge7 -1.947 0.745 -1.936 -0.08 -0.58", "Ge8 0.647 3.423 3.423 +0.00 -0.22", "Ge9 3.424 0.647 3.424 +0.00 -0.22", "Ge10 -0.645 -3.422 -3.420 +0.00 -0.22", "Ge11 -3.422 -0.646 -3.420 +0.00 -0.22", "Ge12 -3.431 -3.433 -0.649 +0.01 -0.28", "Ge13 3.434 3.434 0.653 +0.01 -0.28", "Ge14 -0.729 -3.529 2.140 -0.03 -0.54", "Ge15 0.734 3.530 -2.136 -0.03 -0.54", "Ge16 -3.528 -0.731 2.140 -0.03 -0.54", "Ge17 3.532 0.732 -2.136 -0.03 -0.54"]}, "references": {"Sn_Ge(0)": "One Sn lies on a 4-fold site of Ge, with 4 Ge at 2.58 Å."}, "primitive_cell_Å": ["0.0000 2.8289 -2.8289", "-2.8285 -2.8288 0.0000", "0.0000 2.8289 2.8289"], "supercell_matrix": [[3, 6, 3], [3, 0, 3], [3, 0, -3]], "nearest_image_Å": 17}, "run_times": ["r²SCAN relaxation in VASP, with core levels and a triplet's single point, 2 runs (215 to 216 atoms): 894 to 967 s each on 16 vCPUs (AMD EPYC).", "r²SCAN relaxation of the perfect cell in VASP, with core levels (216 atoms): 403 s on 16 vCPUs (AMD EPYC).", "r²SCAN single point in VASP, and its Bader charges in critic2, 3 runs (215 to 216 atoms): 649 to 897 s each on 16 vCPUs (AMD EPYC).", "r²SCAN single points without a core hole and with each, in VASP, from a semilocal warm-up, 4 runs (215 to 216 atoms): 530 to 1,184 s each on 16 vCPUs (AMD EPYC).", "HSE06 single point without a core hole, in VASP, from a semilocal warm-up, 5 runs (215 to 216 atoms): 1,335 to 2,395 s each on 16 vCPUs (AMD EPYC, Intel Xeon).", "HSE06 single point with a core hole, in VASP, from a semilocal warm-up, 4 runs (215 to 216 atoms): 1,944 to 2,545 s each on 16 vCPUs (AMD EPYC, Intel Xeon).", "PBEsol single points without a core hole and with each, in VASP, from a semilocal warm-up, 4 runs (215 to 216 atoms): 357 to 586 s each on 16 vCPUs (AMD EPYC).", "PBEsol single point without a core hole, in VASP, from a semilocal warm-up (216 atoms): 180 s on 16 vCPUs (AMD EPYC)."]}